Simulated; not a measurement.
{"material": "Zr₂Ga on SiGe(110)", "family": "metallic compounds on silicon and germanium", "design": {"semiconductor": "SiGe", "face": "(110)", "contact": "Zr2Ga"}, "name": "Zr₂Ga on SiGe(110)", "semiconductor": "SiGe", "semiconductor_face": "(110)", "contact": "Zr2Ga", "contact_structure": "relaxed from COD 1524521", "contact_space_group": "I4/mcm", "spin": "none, so any magnetic order is left out", "terminating_element": null, "segregated_element": null, "method": "Periodic cells of alternating semiconductor and contact, each with two interfaces and its own orientation of the contact, which takes the strain. The learned potential PET-MAD chose each cell's endings and arrangement. Our DFT code then relaxed all but the semiconductor's middle in r²SCAN (PAW, 480 eV). A barrier joins r²SCAN's Fermi level to the bulk's HSE06 band edges through the electrostatic potential in that middle, with spin–orbit coupling in the valence edge. It and the interface energy are means of the cell's two interfaces. The interface energy is against the bulk semiconductor and the strained contact, whose strain energy is the learned potential's, at the chemical potentials given, which are in the middle of any range that is left free, and against the pure element for any added atoms. That with no reservoir has each cell at the potentials that favour it least, of those that the two crystals allow. A relaxation has settled once its forces are under 0.12 eV/Å and the next step promises under 0.03 eV, or once they are under 0.35 eV/Å and two steps have gained under 0.03 eV.", "check_against_measurements": {"summary": "This method failed its comparison with measurements on such contacts. Against published barriers of 12 compound contacts on Si and Ge, half of them sputtered nitrides and most with one reading, it was 0.30 eV off (root mean square). The difference between two contacts was 0.36 eV off, which is worse than the 0.26 eV of predicting none, and had the right sign in only 7 of 18 pairs that differ by 0.2 eV or more. Three of the nitrides, including the worst miss, had an amorphous layer at the interface, which the calculation lacks, but it fails without them too. SiGe and interface energies are unchecked. So these values are this method's, and aren't known to be a real contact's.", "properties": {}}, "notes": ["every interface is clean and at 0 K; the search lets the outer 3 to 4 Å of each crystal mix, which for a reactive metal can take up most or all of the contact, as that may be only 11 Å thick", "the search is short and can miss the lowest arrangement, and the barriers have no image lowering or band bending", "the k-mesh is shifted to leave out the zone's centre, so states at a band's very edge aren't sampled; a negative barrier means that the Fermi level lies in the band, and its size is rough", "VASP supplied the band edges' small steps from the k-mesh to the true extrema, and the spin–orbit shift", "SiGe is an ordered crystal, which stands for the alloy with equal parts"], "caution": "Some of these results are doubtful; see the notes after them.", "electron_barrier_eV": 0.49, "hole_barrier_eV": 0.55, "hse06_band_gap_eV": 1.03, "interface_energy_J_per_m2": -0.22, "interface_energy_with_no_reservoir_J_per_m2": 0.11, "values_are": "means over the cells", "cells_without_a_result": 0, "barrier_standard_error_eV": 0.07, "barrier_standard_error_is": "from the 0.14 eV by which such a contact's cells usually scatter", "chemical_potentials_against_the_elements_eV": {"Si": 0.01, "Ge": 0.01, "Zr": -0.4, "Ga": -0.81}, "cells": [{"contact_face": "(101)", "contact_strains_percent": [4.9, -4.5], "area_angstrom2": 87.0, "formula": "Ga15Ge52Si52Zr40", "electron_barrier_eV": 0.53, "hole_barrier_eV": 0.5, "interface_energy_J_per_m2": -0.47, "k_mesh": [6, 2, 1], "largest_force_eV_per_angstrom": 0.079, "relaxation_settled": true, "thickest_mixed_layer_angstrom": 2.9, "contact_atoms": 55, "contact_atoms_over_3.6_angstrom_from_the_semiconductors": 22, "structure_from_the_learned_potential": {"lattice_angstrom": [[0.0, 5.545, 0.0], [-15.682, 0.0, 0.0], [1.566, 0.674, 37.967]], "species": ["Ga", "Ga", "Ga", "Zr", "Zr", "Zr", "Zr", "Zr", "Zr", "Si", "Si", "Si", "Ge", "Si", "Ge", "Zr", "Zr", "Zr", "Ge", "Zr", "Ge", "Zr", "Ge", "Ge", "Ge", "Si", "Si", "Si", "Ge", "Si", "Si", "Si", "Si", "Ge", "Ge", "Si", "Ge", "Ge", "Si", "Si", "Si", "Si", "Ge", "Ge", "Ge", "Ge", "Si", "Si", "Si", "Si", "Ge", "Ge", "Ge", "Ge", "Si", "Si", "Si", "Si", "Ge", "Ge", "Ge", "Ge", "Si", "Si", "Si", "Si", "Ge", "Ge", "Ge", "Ge", "Si", "Si", "Si", "Si", "Ge", "Ge", "Ge", "Ge", "Si", "Si", "Si", "Si", "Ge", "Ge", "Ge", "Ge", "Si", "Si", "Si", "Si", "Ge", "Ge", "Ge", "Ge", "Si", "Ge", "Ge", "Si", "Ge", "Si", "Ge", "Si", "Ge", "Si", "Si", "Ge", "Ge", "Si", "Ge", "Si", "Zr", "Zr", "Si", "Zr", "Ge", "Ge", "Si", "Si", "Ge", "Zr", "Zr", "Ge", "Si", "Zr", "Zr", "Zr", "Ga", "Ga", "Zr", "Zr", "Ga", "Zr", "Zr", "Zr", "Zr", "Ga", "Ga", "Ga", "Zr", "Zr", "Zr", "Zr", "Zr", "Zr", "Ga", "Ga", "Ga", "Zr", "Zr", "Zr", "Zr", "Zr", "Zr", "Ga", "Ga", "Ga", "Zr", "Zr", "Zr"], "cartesian_positions_angstrom": [[-7.658, 1.042, -14.954], [-12.864, 2.902, -14.936], [-2.33, 4.827, -14.881], [-13.461, 0.134, -14.82], [-3.039, 2.056, -14.884], [-8.257, 3.842, -14.844], [-5.12, 5.004, -14.367], [-15.587, 3.212, -14.303], [-10.365, 1.31, -14.277], [-5.705, 2.259, -14.086], [-10.854, 4.084, -14.009], [-0.406, 0.522, -13.843], [-12.078, 0.073, -12.435], [-1.705, 2.066, -12.43], [-7.019, 3.628, -12.348], [-12.699, 2.897, -12.189], [-7.425, 0.904, -12.14], [-2.22, 4.79, -12.104], [-15.113, 4.111, -11.81], [-4.374, 2.064, -11.834], [-4.914, 4.799, -11.657], [-9.66, 4.212, -11.6], [-9.842, 1.628, -10.208], [-13.693, 1.468, -9.988], [-1.923, 1.464, -9.954], [-11.703, 5.512, -9.945], [-15.631, 5.528, -9.937], [-7.942, 5.546, -9.698], [-5.95, 1.444, -9.676], [-3.923, 5.593, -9.644], [-9.815, 2.682, -7.944], [-13.696, 2.73, -7.924], [-1.905, 2.771, -7.889], [-15.631, 4.167, -7.912], [-11.738, 4.136, -7.9], [-5.932, 2.837, -7.767], [-7.924, 4.152, -7.762], [-3.898, 4.112, -7.765], [-11.767, -0.025, -5.912], [-7.872, 0.024, -5.845], [-3.901, 0.021, -5.863], [0.027, -0.014, -5.911], [-13.706, 1.398, -5.907], [-9.831, 1.392, -5.902], [-5.89, 1.384, -5.862], [-1.924, 1.387, -5.903], [-9.802, 2.772, -3.921], [-5.881, 2.772, -3.921], [-1.96, 2.772, -3.921], [-13.722, 2.772, -3.921], [-11.762, 4.158, -3.921], [-7.841, 4.158, -3.921], [-3.921, 4.158, -3.921], [0.0, 4.158, -3.921], [-7.841, 0.0, -1.96], [-3.921, 0.0, -1.96], [0.0, 0.0, -1.96], [-11.762, 0.0, -1.96], [-9.802, 1.386, -1.96], [-5.881, 1.386, -1.96], [-1.96, 1.386, -1.96], [-13.722, 1.386, -1.96], [-5.881, 2.772, 0.0], [-1.96, 2.772, 0.0], [-13.722, 2.772, 0.0], [-9.802, 2.772, 0.0], [-7.841, 4.158, 0.0], [-3.921, 4.158, 0.0], [0.0, 4.158, 0.0], [-11.762, 4.158, 0.0], [-3.921, 0.0, 1.96], [0.0, 0.0, 1.96], [-11.762, 0.0, 1.96], [-7.841, 0.0, 1.96], [-5.881, 1.386, 1.96], [-1.96, 1.386, 1.96], [-13.722, 1.386, 1.96], [-9.802, 1.386, 1.96], [-1.96, 2.772, 3.921], [-13.722, 2.772, 3.921], [-9.802, 2.772, 3.921], [-5.881, 2.772, 3.921], [-3.921, 4.158, 3.921], [0.0, 4.158, 3.921], [-11.762, 4.158, 3.921], [-7.841, 4.158, 3.921], [-0.003, 0.011, 5.872], [-11.73, -0.012, 5.931], [-7.867, -0.003, 5.873], [-3.94, -0.012, 5.888], [-1.978, 1.374, 5.878], [-13.692, 1.371, 5.863], [-9.806, 1.415, 5.926], [-5.897, 1.364, 5.86], [-13.66, 2.835, 7.762], [-3.99, 4.114, 7.835], [-7.848, 4.118, 7.805], [-1.984, 2.784, 7.834], [-15.677, 4.129, 7.802], [-5.927, 2.698, 7.846], [-11.706, 4.216, 7.976], [-9.813, 2.752, 7.958], [-13.653, 1.464, 9.659], [-7.757, 5.513, 9.73], [-15.608, 0.111, 9.652], [-4.066, 0.11, 9.801], [-1.936, 1.448, 9.815], [-6.009, 1.542, 9.879], [-9.691, 1.42, 10.004], [-11.727, 5.448, 10.141], [-1.607, 4.079, 11.004], [-6.132, 3.8, 11.526], [-14.62, 2.749, 11.558], [-13.95, 5.484, 11.95], [-8.641, 4.854, 11.979], [-3.672, 2.648, 12.188], [-3.649, 0.134, 12.292], [-8.402, 2.444, 12.173], [-11.659, 3.836, 12.232], [-1.107, 1.347, 12.627], [-10.696, 1.078, 12.648], [-0.146, 3.963, 13.4], [-5.263, 4.826, 13.84], [-13.384, 2.566, 14.055], [-7.693, 0.652, 14.163], [-2.603, 4.274, 14.409], [-12.436, 5.326, 14.427], [-7.107, 3.339, 14.564], [-4.65, 1.848, 14.655], [-9.956, 3.74, 14.51], [-1.996, 1.424, 15.112], [-15.157, 5.612, 15.346], [-10.455, 1.058, 16.09], [-5.262, 4.709, 16.485], [-0.055, 2.926, 16.35], [-13.207, 1.336, 16.744], [-8.168, 4.843, 16.601], [-2.935, 2.985, 16.877], [-12.543, 4.03, 17.024], [-7.3, 2.049, 17.092], [-2.035, 0.14, 17.424], [-9.94, 3.499, 18.443], [-4.779, 1.68, 18.557], [-15.058, 5.378, 18.585], [-14.354, 2.594, 18.833], [-9.185, 0.705, 18.713], [-3.974, 4.441, 18.941], [-11.956, 0.954, 19.243], [-6.827, 4.569, 19.225], [-1.531, 2.804, 19.404], [-12.517, 3.928, 20.552], [-7.366, 1.992, 20.54], [-2.071, 0.191, 20.661], [-15.349, 4.053, 21.172], [-10.174, 2.189, 21.125], [-4.988, 0.271, 21.1], [-14.503, 1.268, 21.356], [-9.366, 4.95, 21.254], [-4.154, 3.024, 21.268]]}, "structure_relaxed_in_r2scan": {"lattice_angstrom": [[0.0, 5.545, 0.0], [-15.682, 0.0, 0.0], [1.578, 0.787, 37.871]], "species": ["Ga", "Ga", "Ga", "Zr", "Zr", "Zr", "Zr", "Zr", "Zr", "Si", "Si", "Si", "Ge", "Si", "Ge", "Zr", "Zr", "Zr", "Ge", "Zr", "Ge", "Zr", "Ge", "Ge", "Ge", "Si", "Si", "Si", "Ge", "Si", "Si", "Si", "Si", "Ge", "Ge", "Si", "Ge", "Ge", "Si", "Si", "Si", "Si", "Ge", "Ge", "Ge", "Ge", "Si", "Si", "Si", "Si", "Ge", "Ge", "Ge", "Ge", "Si", "Si", "Si", "Si", "Ge", "Ge", "Ge", "Ge", "Si", "Si", "Si", "Si", "Ge", "Ge", "Ge", "Ge", "Si", "Si", "Si", "Si", "Ge", "Ge", "Ge", "Ge", "Si", "Si", "Si", "Si", "Ge", "Ge", "Ge", "Ge", "Si", "Si", "Si", "Si", "Ge", "Ge", "Ge", "Ge", "Si", "Ge", "Ge", "Si", "Ge", "Si", "Ge", "Si", "Ge", "Si", "Si", "Ge", "Ge", "Si", "Ge", "Si", "Zr", "Zr", "Si", "Zr", "Ge", "Ge", "Si", "Si", "Ge", "Zr", "Zr", "Ge", "Si", "Zr", "Zr", "Zr", "Ga", "Ga", "Zr", "Zr", "Ga", "Zr", "Zr", "Zr", "Zr", "Ga", "Ga", "Ga", "Zr", "Zr", "Zr", "Zr", "Zr", "Zr", "Ga", "Ga", "Ga", "Zr", "Zr", "Zr", "Zr", "Zr", "Zr", "Ga", "Ga", "Ga", "Zr", "Zr", "Zr"], "cartesian_positions_angstrom": [[-7.715, 1.077, -14.899], [-12.927, 2.899, -14.924], [-2.393, 4.88, -14.813], [-13.56, 0.156, -14.754], [-3.157, 2.131, -14.873], [-8.356, 3.88, -14.764], [-5.19, 5.084, -14.334], [-15.643, 3.229, -14.28], [-10.428, 1.342, -14.214], [-5.78, 2.323, -14.032], [-10.956, 4.112, -13.98], [-0.474, 0.57, -13.764], [-12.142, 0.083, -12.373], [-1.778, 2.149, -12.416], [-7.036, 3.683, -12.264], [-12.82, 2.881, -12.204], [-7.475, 0.96, -12.083], [-2.266, 4.874, -12.04], [-15.098, 4.284, -11.885], [-4.44, 2.123, -11.773], [-4.933, 4.859, -11.679], [-9.736, 4.306, -11.608], [-9.828, 1.713, -10.179], [-13.657, 1.48, -9.942], [-1.913, 1.482, -9.995], [-11.674, 5.58, -9.842], [-15.587, 5.547, -9.903], [-8.0, 5.564, -9.653], [-6.031, 1.427, -9.649], [-3.975, 5.63, -9.627], [-9.812, 2.678, -7.91], [-13.687, 2.753, -7.902], [-1.915, 2.76, -7.901], [-15.643, 4.162, -7.911], [-11.72, 4.146, -7.873], [-5.935, 2.84, -7.772], [-7.936, 4.153, -7.747], [-3.897, 4.118, -7.786], [-11.77, -0.022, -5.894], [-7.875, 0.026, -5.836], [-3.908, 0.015, -5.869], [0.017, -0.012, -5.914], [-13.712, 1.402, -5.903], [-9.835, 1.386, -5.882], [-5.895, 1.389, -5.864], [-1.936, 1.383, -5.906], [-9.802, 2.772, -3.921], [-5.881, 2.772, -3.921], [-1.96, 2.772, -3.921], [-13.722, 2.772, -3.921], [-11.762, 4.158, -3.921], [-7.841, 4.158, -3.921], [-3.921, 4.158, -3.921], [0.0, 4.158, -3.921], [-7.841, 0.0, -1.96], [-3.921, 0.0, -1.96], [0.0, 0.0, -1.96], [-11.762, 0.0, -1.96], [-9.802, 1.386, -1.96], [-5.881, 1.386, -1.96], [-1.96, 1.386, -1.96], [-13.722, 1.386, -1.96], [-5.881, 2.772, 0.0], [-1.96, 2.772, 0.0], [-13.722, 2.772, 0.0], [-9.802, 2.772, 0.0], [-7.841, 4.158, 0.0], [-3.921, 4.158, 0.0], [0.0, 4.158, 0.0], [-11.762, 4.158, 0.0], [-3.921, 0.0, 1.96], [0.0, 0.0, 1.96], [-11.762, 0.0, 1.96], [-7.841, 0.0, 1.96], [-5.881, 1.386, 1.96], [-1.96, 1.386, 1.96], [-13.722, 1.386, 1.96], [-9.802, 1.386, 1.96], [-1.96, 2.772, 3.921], [-13.722, 2.772, 3.921], [-9.802, 2.772, 3.921], [-5.881, 2.772, 3.921], [-3.921, 4.158, 3.921], [0.0, 4.158, 3.921], [-11.762, 4.158, 3.921], [-7.841, 4.158, 3.921], [0.005, 0.0, 5.89], [-11.734, -0.005, 5.925], [-7.866, -0.009, 5.871], [-3.935, -0.011, 5.877], [-1.97, 1.371, 5.866], [-13.697, 1.383, 5.877], [-9.803, 1.408, 5.909], [-5.895, 1.357, 5.843], [-13.654, 2.822, 7.796], [-3.994, 4.106, 7.81], [-7.839, 4.125, 7.801], [-1.978, 2.808, 7.786], [-15.668, 4.138, 7.856], [-5.931, 2.704, 7.795], [-11.695, 4.198, 7.959], [-9.792, 2.74, 7.926], [-13.601, 1.405, 9.671], [-7.652, 5.478, 9.754], [-15.628, 0.187, 9.66], [-4.058, 0.13, 9.71], [-1.968, 1.443, 9.74], [-5.972, 1.589, 9.84], [-9.632, 1.354, 9.937], [-11.706, 5.397, 10.105], [-1.425, 3.908, 10.902], [-6.271, 3.61, 11.726], [-14.644, 2.654, 11.53], [-14.016, 5.408, 11.941], [-8.7, 4.87, 11.984], [-3.677, 2.549, 12.236], [-3.617, -0.158, 12.096], [-8.589, 2.374, 12.05], [-11.765, 3.74, 12.164], [-1.14, 1.214, 12.526], [-10.797, 1.002, 12.606], [-0.169, 3.782, 13.417], [-5.254, 4.94, 13.816], [-13.408, 2.474, 14.04], [-7.736, 0.721, 14.1], [-2.63, 4.286, 14.372], [-12.452, 5.229, 14.4], [-7.125, 3.416, 14.583], [-4.781, 1.982, 14.83], [-9.959, 3.702, 14.441], [-2.067, 1.441, 15.027], [-15.184, 5.57, 15.241], [-10.52, 1.048, 16.073], [-5.278, 4.794, 16.464], [-0.074, 2.921, 16.312], [-13.297, 1.325, 16.721], [-8.206, 4.872, 16.544], [-2.942, 3.026, 16.847], [-12.557, 4.039, 16.987], [-7.32, 2.069, 17.015], [-2.04, 0.178, 17.362], [-9.993, 3.579, 18.395], [-4.812, 1.788, 18.537], [-15.105, 5.455, 18.535], [-14.377, 2.664, 18.787], [-9.207, 0.763, 18.671], [-3.986, 4.53, 18.901], [-11.966, 1.022, 19.17], [-6.864, 4.632, 19.146], [-1.559, 2.908, 19.373], [-12.626, 4.045, 20.523], [-7.462, 2.088, 20.538], [-2.14, 0.304, 20.614], [-15.432, 4.226, 21.13], [-10.265, 2.288, 21.091], [-5.075, 0.389, 21.069], [-14.543, 1.425, 21.336], [-9.417, 5.052, 21.2], [-4.199, 3.167, 21.226]]}}, {"contact_face": "(110)", "contact_strains_percent": [3.4, 2.1], "area_angstrom2": 108.7, "formula": "Ga24Ge64Si61Zr60", "electron_barrier_eV": 0.43, "hole_barrier_eV": 0.61, "interface_energy_J_per_m2": -0.22, "rough_electron_barriers_at_the_semiconductors_upper_and_lower_faces_from_the_field_in_its_middle_eV": [0.25, 0.61], "depth_of_the_deepest_atom_whose_bonding_differs_from_the_bulks_angstrom": 3.9, "k_mesh": [6, 2, 1], "largest_force_eV_per_angstrom": 0.109, "relaxation_settled": true, "thickest_mixed_layer_angstrom": 3.6, "contact_atoms": 84, "contact_atoms_over_3.6_angstrom_from_the_semiconductors": 46, "structure_from_the_learned_potential": {"lattice_angstrom": [[0.0, 5.545, 0.0], [-19.603, 0.0, 0.0], [8.208, 0.527, 39.723]], "species": ["Zr", "Zr", "Zr", "Zr", "Ga", "Ga", "Ga", "Ga", "Ga", "Ga", "Ga", "Ga", "Zr", "Zr", "Zr", "Zr", "Si", "Zr", "Zr", "Ge", "Zr", "Si", "Zr", "Zr", "Si", "Ge", "Si", "Zr", "Zr", "Ge", "Ge", "Zr", "Ge", "Si", "Zr", "Ge", "Zr", "Ge", "Si", "Ge", "Si", "Ge", "Si", "Ge", "Si", "Si", "Si", "Si", "Ge", "Si", "Si", "Ge", "Ge", "Ge", "Ge", "Si", "Si", "Si", "Si", "Si", "Ge", "Ge", "Ge", "Ge", "Ge", "Si", "Si", "Si", "Si", "Si", "Ge", "Ge", "Ge", "Ge", "Ge", "Si", "Si", "Si", "Si", "Si", "Ge", "Ge", "Ge", "Ge", "Ge", "Si", "Si", "Si", "Si", "Si", "Ge", "Ge", "Ge", "Ge", "Ge", "Si", "Si", "Si", "Si", "Si", "Ge", "Ge", "Ge", "Ge", "Ge", "Si", "Si", "Si", "Si", "Si", "Ge", "Ge", "Ge", "Ge", "Ge", "Si", "Si", "Si", "Si", "Si", "Ge", "Ge", "Ge", "Ge", "Ge", "Ge", "Si", "Si", "Si", "Ge", "Ge", "Ge", "Si", "Si", "Ge", "Ge", "Zr", "Ge", "Si", "Ge", "Ge", "Si", "Si", "Ge", "Si", "Zr", "Zr", "Ge", "Ge", "Si", "Ge", "Ge", "Si", "Zr", "Zr", "Zr", "Zr", "Zr", "Zr", "Zr", "Si", "Zr", "Zr", "Zr", "Zr", "Ga", "Ga", "Ga", "Ga", "Ga", "Ga", "Ga", "Ga", "Zr", "Zr", "Zr", "Zr", "Zr", "Zr", "Zr", "Zr", "Zr", "Zr", "Zr", "Zr", "Zr", "Zr", "Zr", "Zr", "Ga", "Ga", "Ga", "Ga", "Ga", "Ga", "Ga", "Ga", "Zr", "Zr", "Zr", "Zr", "Zr", "Zr", "Zr", "Zr", "Zr", "Zr", "Zr", "Zr"], "cartesian_positions_angstrom": [[-13.79, 3.014, -16.43], [-18.734, 5.732, -16.309], [-8.902, 5.822, -16.372], [-3.944, 2.871, -16.186], [-6.437, 4.364, -15.656], [-16.323, 4.427, -15.738], [-11.307, 1.69, -15.555], [-11.283, 4.438, -15.544], [-1.401, 1.555, -15.323], [-1.385, 4.213, -15.315], [-16.218, 1.577, -15.41], [-6.534, 1.578, -15.394], [-3.78, 5.645, -14.887], [-13.729, 5.775, -15.002], [-8.963, 3.089, -14.588], [-18.52, 2.938, -14.336], [-17.665, 0.172, -13.732], [-10.416, 5.915, -13.169], [-12.59, 3.145, -13.362], [-15.389, 4.03, -13.423], [-2.596, 2.774, -13.015], [-5.198, 1.687, -13.286], [-5.794, 4.437, -13.009], [-0.617, 5.556, -12.901], [-3.243, 5.455, -12.269], [-12.968, 0.481, -12.48], [-10.241, 3.002, -12.018], [-15.558, 1.377, -12.326], [-7.592, 1.698, -11.987], [-0.036, 2.755, -11.793], [-8.276, 4.474, -12.007], [-17.261, 4.334, -11.364], [-4.709, 2.761, -11.053], [-14.201, 3.35, -11.097], [-11.977, 4.698, -10.388], [-17.534, 1.729, -10.241], [-1.982, 4.228, -10.087], [-1.929, 1.437, -10.241], [-19.314, 0.123, -10.121], [-10.171, 1.4, -10.001], [-14.999, 5.242, -9.935], [-6.002, 1.253, -9.606], [-8.167, 5.563, -9.836], [-13.357, 1.498, -9.696], [-4.528, 5.039, -10.228], [-17.558, 2.757, -8.013], [-13.669, 2.764, -7.678], [-9.93, 2.756, -7.933], [-19.487, 4.236, -7.972], [-1.894, 2.759, -7.881], [-5.906, 2.76, -7.769], [-7.921, 4.112, -7.892], [-15.612, 4.154, -7.841], [-3.923, 4.139, -7.861], [-11.798, 4.253, -7.737], [-11.746, 0.028, -5.811], [-7.877, -0.027, -5.912], [-3.923, 0.007, -5.914], [0.044, -0.002, -5.934], [-15.704, -0.003, -5.888], [-13.734, 1.336, -5.803], [-9.802, 1.411, -5.916], [-5.91, 1.362, -5.841], [-1.93, 1.37, -5.915], [-17.628, 1.433, -5.949], [-9.802, 2.772, -3.921], [-5.881, 2.772, -3.921], [-1.96, 2.772, -3.921], [-17.643, 2.772, -3.921], [-13.722, 2.772, -3.921], [-11.762, 4.158, -3.921], [-7.841, 4.158, -3.921], [-3.921, 4.158, -3.921], [0.0, 4.158, -3.921], [-15.682, 4.158, -3.921], [-7.841, 0.0, -1.96], [-3.921, 0.0, -1.96], [0.0, 0.0, -1.96], [-15.682, 0.0, -1.96], [-11.762, 0.0, -1.96], [-9.802, 1.386, -1.96], [-5.881, 1.386, -1.96], [-1.96, 1.386, -1.96], [-17.643, 1.386, -1.96], [-13.722, 1.386, -1.96], [-5.881, 2.772, 0.0], [-1.96, 2.772, 0.0], [-17.643, 2.772, 0.0], [-13.722, 2.772, 0.0], [-9.802, 2.772, 0.0], [-7.841, 4.158, 0.0], [-3.921, 4.158, 0.0], [0.0, 4.158, 0.0], [-15.682, 4.158, 0.0], [-11.762, 4.158, 0.0], [-3.921, 0.0, 1.96], [0.0, 0.0, 1.96], [-15.682, 0.0, 1.96], [-11.762, 0.0, 1.96], [-7.841, 0.0, 1.96], [-5.881, 1.386, 1.96], [-1.96, 1.386, 1.96], [-17.643, 1.386, 1.96], [-13.722, 1.386, 1.96], [-9.802, 1.386, 1.96], [-1.96, 2.772, 3.921], [-17.643, 2.772, 3.921], [-13.722, 2.772, 3.921], [-9.802, 2.772, 3.921], [-5.881, 2.772, 3.921], [-3.921, 4.158, 3.921], [0.0, 4.158, 3.921], [-15.682, 4.158, 3.921], [-11.762, 4.158, 3.921], [-7.841, 4.158, 3.921], [-0.004, -0.038, 5.939], [-15.706, 0.01, 5.911], [-11.791, 0.049, 5.84], [-7.794, 0.027, 5.87], [-3.911, -0.055, 5.922], [-1.962, 1.304, 5.837], [-17.656, 1.407, 5.933], [-13.772, 1.409, 5.864], [-9.793, 1.353, 5.829], [-5.828, 1.403, 5.907], [-7.803, 4.236, 7.85], [-13.84, 2.854, 7.799], [-9.803, 2.816, 7.704], [-17.669, 2.869, 7.88], [-3.827, 4.087, 7.894], [-11.8, 4.122, 7.697], [-0.118, 4.065, 7.887], [-1.985, 2.562, 7.839], [-5.854, 2.761, 7.92], [-15.759, 4.341, 7.988], [-10.905, 0.083, 9.487], [-8.231, 1.557, 9.489], [-13.362, 1.407, 9.616], [-8.628, 4.444, 10.19], [-5.46, 1.583, 10.028], [-17.561, 1.916, 10.044], [-15.588, 0.45, 9.959], [-3.048, 4.912, 10.062], [-2.049, 1.598, 10.098], [-0.661, 4.577, 10.194], [-13.723, 4.172, 10.4], [-11.01, 2.798, 10.404], [-6.908, 3.106, 11.491], [-9.447, 0.968, 11.813], [-11.624, 5.176, 11.863], [-19.426, 0.942, 11.405], [-16.033, 3.263, 11.518], [-4.614, 3.801, 11.498], [-13.801, 1.211, 12.429], [-3.921, 0.939, 12.227], [-6.916, 0.353, 12.276], [-18.665, 3.598, 12.361], [-2.062, 3.399, 12.318], [-16.755, 0.501, 12.47], [-9.272, 3.592, 12.781], [-12.0, 3.164, 13.192], [-10.611, 0.808, 14.158], [-5.59, 3.454, 14.011], [-15.324, 3.514, 14.085], [-0.639, 0.727, 14.006], [-3.089, 4.906, 14.634], [-17.8, 2.107, 14.749], [-8.026, 2.065, 14.869], [-8.023, 4.904, 14.87], [-3.086, 2.109, 14.713], [-17.813, 4.858, 14.798], [-12.995, 4.932, 14.932], [-13.035, 2.058, 15.112], [-5.556, 0.704, 15.596], [-15.436, 0.699, 15.69], [-0.64, 3.493, 15.595], [-10.51, 3.521, 15.794], [-8.976, 0.692, 17.222], [-4.048, 3.53, 17.066], [-18.757, 0.717, 17.148], [-13.922, 3.573, 17.292], [-7.036, 3.497, 17.171], [-2.136, 0.719, 17.077], [-16.892, 3.499, 17.18], [-11.951, 0.657, 17.286], [-5.559, 0.728, 18.617], [-0.642, 3.524, 18.618], [-15.378, 0.712, 18.727], [-10.475, 3.499, 18.748], [-8.005, 2.119, 19.502], [-3.101, 4.904, 19.441], [-17.814, 2.118, 19.524], [-12.927, 4.864, 19.643], [-8.003, 4.865, 19.564], [-3.096, 2.14, 19.425], [-17.815, 4.89, 19.578], [-12.938, 2.103, 19.596], [-10.469, 0.717, 20.43], [-5.545, 3.505, 20.324], [-0.671, 0.75, 20.35], [-15.37, 3.49, 20.461], [-8.994, 3.39, 21.889], [-4.033, 0.783, 21.797], [-18.794, 3.435, 21.908], [-13.79, 0.695, 21.992], [-7.058, 0.813, 21.85], [-2.157, 3.544, 21.809], [-16.844, 0.817, 21.911], [-11.947, 3.44, 21.976]]}, "structure_relaxed_in_r2scan": {"lattice_angstrom": [[0.0, 5.545, 0.0], [-19.603, 0.0, 0.0], [8.196, 0.499, 39.496]], "species": ["Zr", "Zr", "Zr", "Zr", "Ga", "Ga", "Ga", "Ga", "Ga", "Ga", "Ga", "Ga", "Zr", "Zr", "Zr", "Zr", "Si", "Zr", "Zr", "Ge", "Zr", "Si", "Zr", "Zr", "Si", "Ge", "Si", "Zr", "Zr", "Ge", "Ge", "Zr", "Ge", "Si", "Zr", "Ge", "Zr", "Ge", "Si", "Ge", "Si", "Ge", "Si", "Ge", "Si", "Si", "Si", "Si", "Ge", "Si", "Si", "Ge", "Ge", "Ge", "Ge", "Si", "Si", "Si", "Si", "Si", "Ge", "Ge", "Ge", "Ge", "Ge", "Si", "Si", "Si", "Si", "Si", "Ge", "Ge", "Ge", "Ge", "Ge", "Si", "Si", "Si", "Si", "Si", "Ge", "Ge", "Ge", "Ge", "Ge", "Si", "Si", "Si", "Si", "Si", "Ge", "Ge", "Ge", "Ge", "Ge", "Si", "Si", "Si", "Si", "Si", "Ge", "Ge", "Ge", "Ge", "Ge", "Si", "Si", "Si", "Si", "Si", "Ge", "Ge", "Ge", "Ge", "Ge", "Si", "Si", "Si", "Si", "Si", "Ge", "Ge", "Ge", "Ge", "Ge", "Ge", "Si", "Si", "Si", "Ge", "Ge", "Ge", "Si", "Si", "Ge", "Ge", "Zr", "Ge", "Si", "Ge", "Ge", "Si", "Si", "Ge", "Si", "Zr", "Zr", "Ge", "Ge", "Si", "Ge", "Ge", "Si", "Zr", "Zr", "Zr", "Zr", "Zr", "Zr", "Zr", "Si", "Zr", "Zr", "Zr", "Zr", "Ga", "Ga", "Ga", "Ga", "Ga", "Ga", "Ga", "Ga", "Zr", "Zr", "Zr", "Zr", "Zr", "Zr", "Zr", "Zr", "Zr", "Zr", "Zr", "Zr", "Zr", "Zr", "Zr", "Zr", "Ga", "Ga", "Ga", "Ga", "Ga", "Ga", "Ga", "Ga", "Zr", "Zr", "Zr", "Zr", "Zr", "Zr", "Zr", "Zr", "Zr", "Zr", "Zr", "Zr"], "cartesian_positions_angstrom": [[-13.796, 3.058, -16.312], [-18.746, 5.724, -16.259], [-8.913, 5.824, -16.304], [-3.951, 2.817, -15.972], [-6.454, 4.378, -15.574], [-16.325, 4.446, -15.696], [-11.314, 1.719, -15.509], [-11.308, 4.488, -15.498], [-1.36, 1.561, -15.224], [-1.343, 4.17, -15.211], [-16.238, 1.606, -15.403], [-6.612, 1.631, -15.284], [-3.722, 5.57, -14.848], [-13.715, 5.834, -14.953], [-9.042, 3.142, -14.54], [-18.486, 2.944, -14.297], [-17.586, 0.17, -13.691], [-10.44, 5.992, -13.095], [-12.577, 3.17, -13.336], [-15.375, 4.074, -13.426], [-2.508, 2.73, -12.883], [-5.121, 1.617, -13.299], [-5.679, 4.346, -12.951], [-0.559, 5.519, -12.813], [-3.216, 5.44, -12.236], [-13.019, 0.492, -12.395], [-10.218, 3.073, -11.996], [-15.587, 1.478, -12.304], [-7.535, 1.705, -11.984], [0.08, 2.813, -11.678], [-8.236, 4.516, -12.087], [-17.047, 4.337, -11.235], [-4.689, 2.63, -11.024], [-14.11, 3.331, -11.006], [-11.906, 4.726, -10.354], [-17.603, 1.71, -10.199], [-1.998, 4.268, -10.045], [-1.965, 1.428, -10.23], [-19.244, -0.064, -10.109], [-10.171, 1.412, -10.026], [-14.832, 5.295, -9.95], [-6.011, 1.158, -9.57], [-8.234, 5.533, -9.858], [-13.25, 1.532, -9.562], [-4.571, 4.981, -10.297], [-17.583, 2.767, -7.975], [-13.692, 2.777, -7.601], [-9.93, 2.753, -7.919], [-19.515, 4.214, -7.94], [-1.923, 2.733, -7.884], [-5.905, 2.755, -7.789], [-7.917, 4.115, -7.897], [-15.635, 4.18, -7.88], [-3.928, 4.142, -7.863], [-11.811, 4.236, -7.718], [-11.749, 0.029, -5.809], [-7.878, -0.025, -5.911], [-3.931, 0.0, -5.909], [0.039, -0.002, -5.921], [-15.718, -0.014, -5.889], [-13.754, 1.32, -5.768], [-9.803, 1.405, -5.91], [-5.913, 1.366, -5.849], [-1.937, 1.36, -5.897], [-17.632, 1.426, -5.93], [-9.802, 2.772, -3.921], [-5.881, 2.772, -3.921], [-1.96, 2.772, -3.921], [-17.643, 2.772, -3.921], [-13.722, 2.772, -3.921], [-11.762, 4.158, -3.921], [-7.841, 4.158, -3.921], [-3.921, 4.158, -3.921], [0.0, 4.158, -3.921], [-15.682, 4.158, -3.921], [-7.841, 0.0, -1.96], [-3.921, 0.0, -1.96], [0.0, 0.0, -1.96], [-15.682, 0.0, -1.96], [-11.762, 0.0, -1.96], [-9.802, 1.386, -1.96], [-5.881, 1.386, -1.96], [-1.96, 1.386, -1.96], [-17.643, 1.386, -1.96], [-13.722, 1.386, -1.96], [-5.881, 2.772, 0.0], [-1.96, 2.772, 0.0], [-17.643, 2.772, 0.0], [-13.722, 2.772, 0.0], [-9.802, 2.772, 0.0], [-7.841, 4.158, 0.0], [-3.921, 4.158, 0.0], [0.0, 4.158, 0.0], [-15.682, 4.158, 0.0], [-11.762, 4.158, 0.0], [-3.921, 0.0, 1.96], [0.0, 0.0, 1.96], [-15.682, 0.0, 1.96], [-11.762, 0.0, 1.96], [-7.841, 0.0, 1.96], [-5.881, 1.386, 1.96], [-1.96, 1.386, 1.96], [-17.643, 1.386, 1.96], [-13.722, 1.386, 1.96], [-9.802, 1.386, 1.96], [-1.96, 2.772, 3.921], [-17.643, 2.772, 3.921], [-13.722, 2.772, 3.921], [-9.802, 2.772, 3.921], [-5.881, 2.772, 3.921], [-3.921, 4.158, 3.921], [0.0, 4.158, 3.921], [-15.682, 4.158, 3.921], [-11.762, 4.158, 3.921], [-7.841, 4.158, 3.921], [0.005, -0.023, 5.922], [-15.693, 0.016, 5.906], [-11.793, 0.046, 5.842], [-7.793, 0.016, 5.872], [-3.898, -0.048, 5.901], [-1.952, 1.309, 5.826], [-17.645, 1.41, 5.925], [-13.769, 1.427, 5.865], [-9.802, 1.345, 5.83], [-5.822, 1.384, 5.899], [-7.784, 4.141, 7.804], [-13.818, 2.837, 7.819], [-9.832, 2.818, 7.666], [-17.656, 2.882, 7.857], [-3.806, 4.1, 7.874], [-11.806, 4.179, 7.754], [-0.093, 4.094, 7.874], [-1.951, 2.576, 7.81], [-5.773, 2.708, 7.912], [-15.747, 4.371, 8.005], [-10.724, 0.204, 9.454], [-8.252, 1.828, 9.555], [-13.367, 1.424, 9.653], [-8.525, 4.631, 10.068], [-5.472, 1.61, 10.069], [-17.6, 1.956, 10.039], [-15.663, 0.514, 9.938], [-3.036, 4.906, 10.046], [-2.015, 1.61, 10.092], [-0.622, 4.52, 10.206], [-13.81, 4.22, 10.441], [-11.009, 2.953, 10.34], [-6.883, 3.364, 11.48], [-9.502, 1.127, 11.804], [-11.607, 5.278, 11.758], [-19.493, 0.925, 11.435], [-16.067, 3.298, 11.478], [-4.516, 3.581, 11.436], [-13.845, 1.18, 12.427], [-3.903, 0.845, 12.264], [-7.013, 0.629, 12.286], [-18.665, 3.573, 12.41], [-2.014, 3.334, 12.345], [-16.819, 0.566, 12.469], [-9.282, 3.715, 12.723], [-12.108, 3.331, 13.142], [-10.625, 0.847, 14.121], [-5.581, 3.508, 13.926], [-15.337, 3.544, 14.036], [-0.657, 0.734, 14.03], [-3.11, 4.882, 14.618], [-17.817, 2.12, 14.738], [-8.047, 2.115, 14.763], [-8.03, 4.975, 14.822], [-3.106, 2.111, 14.697], [-17.823, 4.872, 14.797], [-13.023, 4.97, 14.931], [-13.058, 2.09, 15.049], [-5.57, 0.754, 15.558], [-15.458, 0.755, 15.689], [-0.659, 3.5, 15.602], [-10.524, 3.557, 15.72], [-8.937, 0.764, 17.148], [-4.069, 3.515, 17.007], [-18.746, 0.735, 17.11], [-13.932, 3.54, 17.231], [-7.045, 3.52, 17.056], [-2.192, 0.738, 17.033], [-16.91, 3.506, 17.146], [-11.989, 0.728, 17.231], [-5.585, 0.75, 18.534], [-0.662, 3.51, 18.531], [-15.385, 0.743, 18.662], [-10.494, 3.498, 18.605], [-8.021, 2.172, 19.396], [-3.126, 4.906, 19.336], [-17.818, 2.134, 19.469], [-12.946, 4.866, 19.527], [-8.031, 4.86, 19.424], [-3.123, 2.161, 19.329], [-17.818, 4.906, 19.49], [-12.957, 2.127, 19.509], [-10.487, 0.723, 20.302], [-5.555, 3.542, 20.247], [-0.685, 0.761, 20.257], [-15.386, 3.519, 20.404], [-9.028, 3.429, 21.736], [-4.026, 0.803, 21.641], [-18.844, 3.495, 21.748], [-13.744, 0.713, 21.868], [-7.102, 0.788, 21.656], [-2.17, 3.561, 21.674], [-16.874, 0.809, 21.787], [-11.968, 3.448, 21.845]]}}, {"contact_face": "(112)", "contact_strains_percent": [3.4, 1.5], "area_angstrom2": 108.7, "formula": "Ga19Ge63Si65Zr47", "electron_barrier_eV": 0.41, "hole_barrier_eV": 0.62, "interface_energy_J_per_m2": -0.07, "rough_electron_barriers_at_the_semiconductors_upper_and_lower_faces_from_the_field_in_its_middle_eV": [0.3, 0.52], "depth_of_the_deepest_atom_whose_bonding_differs_from_the_bulks_angstrom": 3.8, "k_mesh": [6, 2, 1], "largest_force_eV_per_angstrom": 0.061, "relaxation_settled": true, "thickest_mixed_layer_angstrom": 3.5, "contact_atoms": 66, "contact_atoms_over_3.6_angstrom_from_the_semiconductors": 33, "structure_from_the_learned_potential": {"lattice_angstrom": [[0.0, 5.545, 0.0], [-19.603, 0.0, 0.0], [9.689, 0.407, 36.856]], "species": ["Zr", "Zr", "Zr", "Zr", "Zr", "Zr", "Zr", "Zr", "Ge", "Ga", "Ga", "Ga", "Zr", "Zr", "Si", "Si", "Zr", "Si", "Si", "Zr", "Ge", "Ge", "Si", "Ge", "Ge", "Zr", "Si", "Ge", "Si", "Ge", "Ge", "Ge", "Si", "Si", "Ge", "Si", "Si", "Si", "Ge", "Ge", "Si", "Si", "Ge", "Ge", "Ge", "Si", "Si", "Si", "Si", "Si", "Si", "Ge", "Ge", "Ge", "Ge", "Ge", "Si", "Si", "Si", "Si", "Si", "Ge", "Ge", "Ge", "Ge", "Ge", "Si", "Si", "Si", "Si", "Si", "Ge", "Ge", "Ge", "Ge", "Ge", "Si", "Si", "Si", "Si", "Si", "Ge", "Ge", "Ge", "Ge", "Ge", "Si", "Si", "Si", "Si", "Si", "Ge", "Ge", "Ge", "Ge", "Ge", "Si", "Si", "Si", "Si", "Si", "Ge", "Ge", "Ge", "Ge", "Ge", "Si", "Si", "Si", "Si", "Si", "Ge", "Ge", "Ge", "Ge", "Ge", "Ge", "Ge", "Ge", "Si", "Si", "Ge", "Ge", "Si", "Si", "Si", "Ge", "Ge", "Ge", "Si", "Si", "Si", "Si", "Si", "Ge", "Ge", "Zr", "Zr", "Ge", "Si", "Si", "Zr", "Si", "Si", "Si", "Ge", "Ge", "Zr", "Zr", "Zr", "Ga", "Ga", "Ga", "Ga", "Zr", "Zr", "Zr", "Zr", "Zr", "Zr", "Zr", "Zr", "Zr", "Zr", "Ga", "Ga", "Ga", "Ga", "Zr", "Zr", "Zr", "Zr", "Zr", "Zr", "Zr", "Zr", "Ga", "Ga", "Ga", "Ga", "Zr", "Zr", "Zr", "Zr", "Zr", "Zr", "Zr", "Zr", "Ga", "Ga", "Ga", "Ga", "Zr", "Zr"], "cartesian_positions_angstrom": [[-15.619, 0.567, -15.438], [-5.765, 0.404, -15.387], [-10.656, 2.042, -14.742], [-0.875, 2.005, -14.668], [-13.907, 3.431, -13.916], [-17.208, 3.491, -13.892], [-4.153, 3.221, -13.872], [-7.332, 3.265, -13.862], [-18.036, 0.601, -13.833], [-13.272, 0.616, -13.824], [-8.275, 0.505, -13.812], [-3.321, 0.446, -13.732], [-10.911, 4.708, -12.92], [-0.756, 4.667, -12.866], [-11.842, 1.978, -12.363], [-19.058, 2.264, -12.28], [-5.844, 0.384, -12.185], [-1.939, 2.031, -12.157], [-9.402, 2.223, -12.166], [-15.86, 1.132, -12.098], [-15.493, 3.874, -11.762], [-8.383, 4.55, -11.695], [-5.67, 3.182, -11.636], [-3.323, 4.4, -11.58], [-13.055, 3.687, -11.122], [-17.816, 3.811, -10.429], [-0.306, 5.379, -10.074], [-17.787, 1.123, -9.941], [-11.69, 5.526, -10.078], [-13.655, 1.421, -9.934], [-9.75, 1.463, -9.839], [-2.021, 1.459, -9.792], [-15.596, 5.372, -9.734], [-7.796, 0.116, -9.718], [-5.863, 1.604, -9.698], [-3.962, 0.104, -9.705], [-17.663, 2.616, -7.914], [-13.637, 2.69, -7.875], [-11.758, 4.236, -7.942], [-19.617, 4.125, -7.923], [-9.812, 2.86, -7.892], [-1.974, 2.81, -7.847], [-7.832, 4.214, -7.804], [-3.923, 4.205, -7.788], [-15.644, 3.997, -7.793], [-5.881, 2.855, -7.707], [-11.747, -0.014, -5.912], [-7.87, 0.04, -5.853], [-3.908, 0.028, -5.844], [0.005, -0.032, -5.935], [-15.672, -0.03, -5.905], [-13.7, 1.364, -5.879], [-9.822, 1.435, -5.921], [-5.884, 1.374, -5.838], [-1.944, 1.393, -5.898], [-17.645, 1.342, -5.878], [-9.802, 2.772, -3.921], [-5.881, 2.772, -3.921], [-1.96, 2.772, -3.921], [-17.643, 2.772, -3.921], [-13.722, 2.772, -3.921], [-11.762, 4.158, -3.921], [-7.841, 4.158, -3.921], [-3.921, 4.158, -3.921], [0.0, 4.158, -3.921], [-15.682, 4.158, -3.921], [-7.841, 0.0, -1.96], [-3.921, 0.0, -1.96], [0.0, 0.0, -1.96], [-15.682, 0.0, -1.96], [-11.762, 0.0, -1.96], [-9.802, 1.386, -1.96], [-5.881, 1.386, -1.96], [-1.96, 1.386, -1.96], [-17.643, 1.386, -1.96], [-13.722, 1.386, -1.96], [-5.881, 2.772, 0.0], [-1.96, 2.772, 0.0], [-17.643, 2.772, 0.0], [-13.722, 2.772, 0.0], [-9.802, 2.772, 0.0], [-7.841, 4.158, 0.0], [-3.921, 4.158, 0.0], [0.0, 4.158, 0.0], [-15.682, 4.158, 0.0], [-11.762, 4.158, 0.0], [-3.921, 0.0, 1.96], [0.0, 0.0, 1.96], [-15.682, 0.0, 1.96], [-11.762, 0.0, 1.96], [-7.841, 0.0, 1.96], [-5.881, 1.386, 1.96], [-1.96, 1.386, 1.96], [-17.643, 1.386, 1.96], [-13.722, 1.386, 1.96], [-9.802, 1.386, 1.96], [-1.96, 2.772, 3.921], [-17.643, 2.772, 3.921], [-13.722, 2.772, 3.921], [-9.802, 2.772, 3.921], [-5.881, 2.772, 3.921], [-3.921, 4.158, 3.921], [0.0, 4.158, 3.921], [-15.682, 4.158, 3.921], [-11.762, 4.158, 3.921], [-7.841, 4.158, 3.921], [-0.027, -0.039, 5.909], [-15.686, 0.002, 5.838], [-11.741, -0.04, 5.909], [-7.832, 0.052, 5.891], [-3.936, 0.052, 5.891], [-1.963, 1.395, 5.915], [-17.668, 1.338, 5.834], [-13.7, 1.337, 5.833], [-9.803, 1.395, 5.914], [-5.883, 1.486, 5.938], [-15.686, 4.049, 7.69], [-11.76, 4.067, 7.851], [-0.008, 4.07, 7.852], [-13.727, 2.699, 7.776], [-17.648, 2.698, 7.778], [-7.898, 4.347, 7.931], [-3.87, 4.348, 7.933], [-1.969, 2.731, 7.933], [-9.8, 2.727, 7.935], [-5.885, 2.96, 7.921], [-5.887, 0.89, 9.09], [-13.76, 1.21, 9.641], [-17.614, 1.212, 9.646], [-15.687, 5.293, 9.698], [-19.523, 5.378, 9.844], [-11.854, 5.373, 9.843], [-8.045, 0.094, 10.162], [-3.722, 0.097, 10.159], [-1.632, 1.456, 10.024], [-10.139, 1.448, 10.029], [-7.863, 2.89, 10.317], [-3.907, 2.892, 10.321], [-15.7, 3.684, 11.53], [-13.172, 2.334, 11.647], [-18.194, 2.347, 11.648], [-5.883, 0.33, 11.912], [-5.887, 3.108, 11.944], [-19.312, 4.504, 12.042], [-12.071, 4.496, 12.041], [-9.419, 4.507, 12.124], [-2.359, 4.509, 12.124], [-15.682, 0.969, 12.106], [-1.127, 2.058, 12.826], [-10.643, 2.053, 12.826], [-18.173, 0.781, 13.663], [-13.194, 0.776, 13.666], [-8.254, 0.632, 13.716], [-3.515, 0.633, 13.719], [-14.116, 3.554, 13.846], [-17.255, 3.563, 13.85], [-4.235, 3.328, 13.917], [-7.536, 3.33, 13.92], [-10.797, 4.775, 14.56], [-0.974, 4.78, 14.559], [-15.685, 0.862, 15.308], [-5.887, 0.714, 15.349], [-19.126, 2.153, 16.045], [-9.325, 2.094, 16.069], [-13.204, 4.948, 16.101], [-3.415, 4.909, 16.101], [-18.166, 4.958, 16.1], [-8.358, 4.909, 16.101], [-12.246, 2.145, 16.05], [-2.447, 2.095, 16.07], [-15.683, 3.5, 16.759], [-5.89, 3.407, 16.789], [-10.79, 5.074, 17.712], [-0.984, 5.076, 17.703], [-14.189, 0.836, 18.386], [-4.406, 0.844, 18.386], [-8.335, 3.619, 18.371], [-18.122, 3.61, 18.379], [-13.244, 3.608, 18.39], [-3.445, 3.614, 18.38], [-7.389, 0.84, 18.401], [-17.178, 0.836, 18.391], [-10.791, 2.161, 19.069], [-0.98, 2.162, 19.058], [-5.895, 3.83, 20.014], [-15.676, 3.73, 20.022], [-9.303, 5.152, 20.696], [-19.122, 5.075, 20.701], [-3.443, 2.325, 20.671], [-13.217, 2.257, 20.679], [-8.356, 2.375, 20.673], [-18.126, 2.289, 20.674], [-2.481, 5.127, 20.695], [-12.259, 5.06, 20.727]]}, "structure_relaxed_in_r2scan": {"lattice_angstrom": [[0.0, 5.545, 0.0], [-19.603, 0.0, 0.0], [9.757, 0.284, 36.857]], "species": ["Zr", "Zr", "Zr", "Zr", "Zr", "Zr", "Zr", "Zr", "Ge", "Ga", "Ga", "Ga", "Zr", "Zr", "Si", "Si", "Zr", "Si", "Si", "Zr", "Ge", "Ge", "Si", "Ge", "Ge", "Zr", "Si", "Ge", "Si", "Ge", "Ge", "Ge", "Si", "Si", "Ge", "Si", "Si", "Si", "Ge", "Ge", "Si", "Si", "Ge", "Ge", "Ge", "Si", "Si", "Si", "Si", "Si", "Si", "Ge", "Ge", "Ge", "Ge", "Ge", "Si", "Si", "Si", "Si", "Si", "Ge", "Ge", "Ge", "Ge", "Ge", "Si", "Si", "Si", "Si", "Si", "Ge", "Ge", "Ge", "Ge", "Ge", "Si", "Si", "Si", "Si", "Si", "Ge", "Ge", "Ge", "Ge", "Ge", "Si", "Si", "Si", "Si", "Si", "Ge", "Ge", "Ge", "Ge", "Ge", "Si", "Si", "Si", "Si", "Si", "Ge", "Ge", "Ge", "Ge", "Ge", "Si", "Si", "Si", "Si", "Si", "Ge", "Ge", "Ge", "Ge", "Ge", "Ge", "Ge", "Ge", "Si", "Si", "Ge", "Ge", "Si", "Si", "Si", "Ge", "Ge", "Ge", "Si", "Si", "Si", "Si", "Si", "Ge", "Ge", "Zr", "Zr", "Ge", "Si", "Si", "Zr", "Si", "Si", "Si", "Ge", "Ge", "Zr", "Zr", "Zr", "Ga", "Ga", "Ga", "Ga", "Zr", "Zr", "Zr", "Zr", "Zr", "Zr", "Zr", "Zr", "Zr", "Zr", "Ga", "Ga", "Ga", "Ga", "Zr", "Zr", "Zr", "Zr", "Zr", "Zr", "Zr", "Zr", "Ga", "Ga", "Ga", "Ga", "Zr", "Zr", "Zr", "Zr", "Zr", "Zr", "Zr", "Zr", "Ga", "Ga", "Ga", "Ga", "Zr", "Zr"], "cartesian_positions_angstrom": [[-15.645, 0.587, -15.424], [-5.845, 0.486, -15.373], [-10.708, 1.98, -14.735], [-0.961, 2.054, -14.696], [-14.008, 3.422, -13.911], [-17.277, 3.453, -13.846], [-4.347, 3.291, -13.877], [-7.422, 3.204, -13.899], [-18.032, 0.646, -13.895], [-13.296, 0.585, -13.821], [-8.294, 0.431, -13.785], [-3.377, 0.53, -13.808], [-10.873, 4.675, -12.987], [-0.74, 4.772, -12.987], [-11.965, 2.039, -12.404], [-19.312, 2.209, -12.285], [-5.814, 0.343, -12.154], [-2.329, 2.358, -12.168], [-9.512, 2.155, -12.18], [-15.844, 1.058, -12.046], [-15.655, 3.789, -11.719], [-8.365, 4.457, -11.626], [-5.971, 3.197, -11.623], [-3.21, 4.641, -11.689], [-13.088, 3.774, -11.131], [-18.056, 3.787, -10.399], [-0.073, 5.987, -10.557], [-17.506, 1.115, -9.725], [-11.744, 5.514, -9.999], [-13.657, 1.489, -9.983], [-9.775, 1.426, -9.86], [-2.045, 1.575, -9.842], [-15.579, 5.206, -9.738], [-7.803, 0.111, -9.688], [-5.88, 1.631, -9.717], [-3.92, 0.131, -9.696], [-17.632, 2.628, -7.776], [-13.621, 2.664, -7.85], [-11.755, 4.215, -7.913], [-19.554, 4.204, -8.016], [-9.804, 2.84, -7.895], [-1.927, 2.873, -7.856], [-7.82, 4.199, -7.797], [-3.909, 4.225, -7.792], [-15.606, 3.97, -7.722], [-5.859, 2.855, -7.711], [-11.731, -0.021, -5.896], [-7.851, 0.032, -5.852], [-3.895, 0.039, -5.845], [0.007, -0.06, -5.952], [-15.646, -0.028, -5.874], [-13.679, 1.352, -5.861], [-9.805, 1.424, -5.92], [-5.872, 1.377, -5.84], [-1.928, 1.41, -5.92], [-17.642, 1.297, -5.812], [-9.802, 2.772, -3.921], [-5.881, 2.772, -3.921], [-1.96, 2.772, -3.921], [-17.643, 2.772, -3.921], [-13.722, 2.772, -3.921], [-11.762, 4.158, -3.921], [-7.841, 4.158, -3.921], [-3.921, 4.158, -3.921], [0.0, 4.158, -3.921], [-15.682, 4.158, -3.921], [-7.841, 0.0, -1.96], [-3.921, 0.0, -1.96], [0.0, 0.0, -1.96], [-15.682, 0.0, -1.96], [-11.762, 0.0, -1.96], [-9.802, 1.386, -1.96], [-5.881, 1.386, -1.96], [-1.96, 1.386, -1.96], [-17.643, 1.386, -1.96], [-13.722, 1.386, -1.96], [-5.881, 2.772, 0.0], [-1.96, 2.772, 0.0], [-17.643, 2.772, 0.0], [-13.722, 2.772, 0.0], [-9.802, 2.772, 0.0], [-7.841, 4.158, 0.0], [-3.921, 4.158, 0.0], [0.0, 4.158, 0.0], [-15.682, 4.158, 0.0], [-11.762, 4.158, 0.0], [-3.921, 0.0, 1.96], [0.0, 0.0, 1.96], [-15.682, 0.0, 1.96], [-11.762, 0.0, 1.96], [-7.841, 0.0, 1.96], [-5.881, 1.386, 1.96], [-1.96, 1.386, 1.96], [-17.643, 1.386, 1.96], [-13.722, 1.386, 1.96], [-9.802, 1.386, 1.96], [-1.96, 2.772, 3.921], [-17.643, 2.772, 3.921], [-13.722, 2.772, 3.921], [-9.802, 2.772, 3.921], [-5.881, 2.772, 3.921], [-3.921, 4.158, 3.921], [0.0, 4.158, 3.921], [-15.682, 4.158, 3.921], [-11.762, 4.158, 3.921], [-7.841, 4.158, 3.921], [-0.022, -0.033, 5.907], [-15.685, 0.012, 5.82], [-11.746, -0.034, 5.906], [-7.839, 0.053, 5.88], [-3.929, 0.054, 5.88], [-1.961, 1.402, 5.915], [-17.666, 1.344, 5.832], [-13.704, 1.344, 5.831], [-9.807, 1.401, 5.914], [-5.885, 1.487, 5.956], [-15.686, 4.072, 7.67], [-11.761, 4.079, 7.854], [-0.01, 4.077, 7.854], [-13.733, 2.718, 7.76], [-17.64, 2.716, 7.762], [-7.921, 4.371, 7.93], [-3.857, 4.374, 7.932], [-1.96, 2.718, 7.934], [-9.813, 2.717, 7.934], [-5.887, 2.984, 7.943], [-5.885, 0.848, 9.054], [-13.771, 1.254, 9.63], [-17.601, 1.249, 9.63], [-15.683, 5.322, 9.652], [-19.497, 5.394, 9.838], [-11.877, 5.397, 9.838], [-8.069, 0.086, 10.137], [-3.702, 0.084, 10.139], [-1.611, 1.461, 10.054], [-10.161, 1.463, 10.057], [-7.831, 2.852, 10.26], [-3.941, 2.85, 10.26], [-15.675, 3.77, 11.487], [-13.12, 2.34, 11.636], [-18.269, 2.326, 11.638], [-5.887, 0.275, 11.881], [-5.887, 3.052, 11.928], [-19.272, 4.53, 12.038], [-12.098, 4.541, 12.04], [-9.368, 4.519, 12.098], [-2.411, 4.513, 12.096], [-15.693, 1.1, 12.06], [-1.118, 2.118, 12.852], [-10.664, 2.129, 12.859], [-18.164, 0.842, 13.658], [-13.22, 0.855, 13.66], [-8.27, 0.669, 13.69], [-3.508, 0.66, 13.689], [-14.156, 3.636, 13.805], [-17.218, 3.622, 13.798], [-4.265, 3.368, 13.895], [-7.511, 3.376, 13.894], [-10.818, 4.876, 14.524], [-0.961, 4.864, 14.518], [-15.694, 0.868, 15.262], [-5.891, 0.735, 15.289], [-19.135, 2.154, 16.023], [-9.318, 2.096, 16.038], [-13.225, 4.96, 16.087], [-3.418, 4.897, 16.081], [-18.155, 4.955, 16.076], [-8.363, 4.908, 16.082], [-12.241, 2.157, 16.035], [-2.456, 2.089, 16.038], [-15.69, 3.544, 16.781], [-5.892, 3.435, 16.784], [-10.798, 5.053, 17.64], [-0.981, 5.024, 17.626], [-14.209, 0.821, 18.363], [-4.393, 0.809, 18.36], [-8.339, 3.588, 18.353], [-18.137, 3.566, 18.361], [-13.244, 3.589, 18.368], [-3.433, 3.577, 18.371], [-7.386, 0.809, 18.384], [-17.176, 0.791, 18.37], [-10.807, 2.137, 19.102], [-0.978, 2.105, 19.072], [-5.877, 3.719, 19.993], [-15.698, 3.642, 19.962], [-9.296, 5.063, 20.691], [-19.146, 4.997, 20.692], [-3.428, 2.247, 20.67], [-13.251, 2.225, 20.674], [-8.35, 2.29, 20.676], [-18.132, 2.199, 20.632], [-2.482, 5.036, 20.712], [-12.257, 5.013, 20.703]]}}, {"contact_face": "(110)", "contact_strains_percent": [4.0, 1.4], "area_angstrom2": 108.7, "formula": "Ga24Ge63Si61Zr58", "electron_barrier_eV": 0.58, "hole_barrier_eV": 0.46, "interface_energy_J_per_m2": -0.13, "depth_of_the_deepest_atom_whose_bonding_differs_from_the_bulks_angstrom": 5.8, "k_mesh": [6, 2, 1], "largest_force_eV_per_angstrom": 0.092, "relaxation_settled": true, "thickest_mixed_layer_angstrom": 4.0, "contact_atoms": 82, "contact_atoms_over_3.6_angstrom_from_the_semiconductors": 40, "structure_from_the_learned_potential": {"lattice_angstrom": [[0.0, 5.545, 0.0], [-19.603, 0.0, 0.0], [-2.762, -0.671, 39.282]], "species": ["Zr", "Zr", "Zr", "Zr", "Ga", "Ga", "Ga", "Ga", "Ga", "Ga", "Ga", "Ga", "Zr", "Zr", "Zr", "Zr", "Si", "Ge", "Ge", "Zr", "Zr", "Zr", "Zr", "Zr", "Zr", "Ge", "Si", "Ge", "Ge", "Zr", "Zr", "Si", "Si", "Si", "Ge", "Si", "Ge", "Ge", "Ge", "Si", "Si", "Ge", "Si", "Ge", "Si", "Ge", "Ge", "Si", "Si", "Ge", "Si", "Si", "Si", "Si", "Si", "Ge", "Ge", "Ge", "Ge", "Ge", "Si", "Si", "Si", "Si", "Si", "Ge", "Ge", "Ge", "Ge", "Ge", "Si", "Si", "Si", "Si", "Si", "Ge", "Ge", "Ge", "Ge", "Ge", "Si", "Si", "Si", "Si", "Si", "Ge", "Ge", "Ge", "Ge", "Ge", "Si", "Si", "Si", "Si", "Si", "Ge", "Ge", "Ge", "Ge", "Ge", "Si", "Si", "Si", "Si", "Si", "Ge", "Ge", "Ge", "Ge", "Ge", "Si", "Si", "Si", "Si", "Si", "Ge", "Ge", "Ge", "Ge", "Ge", "Ge", "Ge", "Si", "Ge", "Si", "Ge", "Ge", "Si", "Si", "Si", "Si", "Si", "Zr", "Zr", "Ge", "Si", "Ge", "Ge", "Zr", "Si", "Ge", "Si", "Ge", "Ge", "Si", "Ge", "Si", "Ge", "Zr", "Zr", "Zr", "Zr", "Si", "Zr", "Zr", "Zr", "Ge", "Si", "Zr", "Zr", "Zr", "Zr", "Ga", "Ga", "Ga", "Ga", "Ga", "Ga", "Ga", "Ga", "Zr", "Zr", "Zr", "Zr", "Zr", "Zr", "Zr", "Zr", "Zr", "Zr", "Zr", "Zr", "Zr", "Zr", "Zr", "Zr", "Ga", "Ga", "Ga", "Ga", "Ga", "Ga", "Ga", "Ga", "Zr", "Zr", "Zr", "Zr", "Zr", "Zr", "Zr", "Zr", "Zr", "Zr", "Zr", "Zr"], "cartesian_positions_angstrom": [[-6.387, 3.354, -15.831], [-11.141, 0.672, -15.766], [-16.097, 3.387, -15.588], [-1.371, 0.698, -15.454], [-13.687, 2.014, -15.043], [-6.373, 0.523, -15.022], [-1.27, 3.51, -14.831], [-3.992, 1.797, -14.838], [-11.121, 3.509, -14.736], [-8.718, 4.88, -14.736], [-16.003, 0.582, -14.656], [-18.5, 4.825, -14.521], [-3.966, 4.514, -14.207], [-13.55, 4.77, -14.03], [-8.739, 2.115, -13.959], [-18.337, 2.049, -13.725], [-12.034, 1.526, -13.276], [-6.06, 2.204, -13.166], [-1.238, 2.109, -12.743], [-1.035, 4.918, -12.347], [-6.802, 4.794, -12.461], [-14.748, 1.945, -12.409], [-10.023, 5.473, -12.201], [-16.962, 4.738, -12.067], [-3.766, 1.694, -11.824], [-3.905, 4.457, -11.592], [-8.982, 3.074, -11.435], [-14.212, 4.589, -11.467], [-17.084, 2.012, -11.176], [-11.739, 3.059, -11.149], [0.102, 2.524, -10.269], [-11.824, 0.054, -10.027], [-7.858, 5.441, -10.003], [-19.439, 5.302, -9.936], [-5.904, 1.487, -9.923], [-15.664, 0.178, -9.869], [-13.707, 1.574, -9.781], [-9.663, 1.477, -9.708], [-2.019, 1.033, -9.605], [-4.094, 5.488, -9.503], [-17.615, 2.643, -8.087], [-11.728, 4.27, -7.922], [-1.874, 2.709, -7.829], [-7.836, 4.194, -7.893], [-5.955, 2.71, -7.846], [-15.751, 4.222, -7.901], [-19.505, 4.132, -7.795], [-13.72, 2.918, -7.831], [-9.8, 2.824, -7.769], [-3.932, 3.981, -7.713], [-11.772, 0.029, -5.898], [-7.854, -0.013, -5.897], [-3.921, -0.02, -5.872], [0.048, 0.014, -5.872], [-15.697, 0.006, -5.898], [-13.735, 1.427, -5.911], [-9.803, 1.388, -5.854], [-5.901, 1.361, -5.869], [-1.936, 1.35, -5.858], [-17.618, 1.436, -5.958], [-9.802, 2.772, -3.921], [-5.881, 2.772, -3.921], [-1.96, 2.772, -3.921], [-17.643, 2.772, -3.921], [-13.722, 2.772, -3.921], [-11.762, 4.158, -3.921], [-7.841, 4.158, -3.921], [-3.921, 4.158, -3.921], [0.0, 4.158, -3.921], [-15.682, 4.158, -3.921], [-7.841, 0.0, -1.96], [-3.921, 0.0, -1.96], [0.0, 0.0, -1.96], [-15.682, 0.0, -1.96], [-11.762, 0.0, -1.96], [-9.802, 1.386, -1.96], [-5.881, 1.386, -1.96], [-1.96, 1.386, -1.96], [-17.643, 1.386, -1.96], [-13.722, 1.386, -1.96], [-5.881, 2.772, 0.0], [-1.96, 2.772, 0.0], [-17.643, 2.772, 0.0], [-13.722, 2.772, 0.0], [-9.802, 2.772, 0.0], [-7.841, 4.158, 0.0], [-3.921, 4.158, 0.0], [0.0, 4.158, 0.0], [-15.682, 4.158, 0.0], [-11.762, 4.158, 0.0], [-3.921, 0.0, 1.96], [0.0, 0.0, 1.96], [-15.682, 0.0, 1.96], [-11.762, 0.0, 1.96], [-7.841, 0.0, 1.96], [-5.881, 1.386, 1.96], [-1.96, 1.386, 1.96], [-17.643, 1.386, 1.96], [-13.722, 1.386, 1.96], [-9.802, 1.386, 1.96], [-1.96, 2.772, 3.921], [-17.643, 2.772, 3.921], [-13.722, 2.772, 3.921], [-9.802, 2.772, 3.921], [-5.881, 2.772, 3.921], [-3.921, 4.158, 3.921], [0.0, 4.158, 3.921], [-15.682, 4.158, 3.921], [-11.762, 4.158, 3.921], [-7.841, 4.158, 3.921], [0.03, -0.049, 5.88], [-15.694, 0.006, 5.884], [-11.78, -0.053, 5.954], [-7.878, 0.091, 5.796], [-3.926, 0.003, 5.957], [-1.901, 1.297, 5.801], [-17.654, 1.361, 5.847], [-13.736, 1.373, 5.914], [-9.874, 1.36, 5.838], [-5.93, 1.453, 5.924], [-7.392, 2.971, 7.634], [-4.063, 3.576, 7.564], [-17.659, 2.762, 7.761], [-11.668, 3.978, 7.89], [-13.773, 2.805, 7.856], [-15.762, 4.189, 7.843], [-19.568, 4.203, 7.886], [-1.854, 2.539, 7.831], [-9.776, 2.426, 7.978], [-7.716, -0.219, 8.105], [-3.733, 0.276, 8.499], [-5.76, 1.385, 8.702], [-5.742, 4.184, 9.708], [-2.082, 4.194, 9.868], [-17.587, 1.794, 9.912], [-16.531, 5.113, 9.95], [-11.162, 1.099, 9.964], [-13.619, 1.841, 10.039], [-8.194, 1.424, 10.118], [-19.057, -0.151, 10.136], [-2.115, 1.411, 10.141], [-11.716, 4.151, 10.354], [-8.153, 4.172, 11.145], [-5.751, 1.922, 11.283], [-10.03, 2.762, 11.59], [-4.001, -0.242, 11.799], [-13.131, -0.181, 11.753], [-0.672, 2.746, 11.895], [-15.545, 1.093, 11.938], [-17.664, 3.754, 11.998], [-3.373, 2.595, 12.539], [-10.346, 0.018, 12.462], [-18.167, 0.846, 12.586], [-12.483, 2.609, 12.53], [-1.18, -0.093, 12.608], [-6.778, 0.049, 12.938], [-15.088, 3.709, 12.867], [-5.978, 3.025, 13.678], [-8.794, 2.806, 13.995], [-13.654, -0.008, 14.338], [-4.193, -0.219, 14.55], [-19.178, 2.563, 14.406], [-8.908, 0.038, 14.965], [-18.876, -0.201, 14.91], [-11.278, 4.123, 14.895], [-16.399, 1.364, 14.854], [-1.866, 3.988, 15.08], [-13.896, 2.723, 15.025], [-4.147, 2.59, 15.349], [-6.586, 1.332, 15.409], [-16.37, 4.11, 15.752], [-11.348, 1.404, 15.829], [-1.759, 1.182, 16.036], [-6.612, 4.137, 16.183], [-19.645, 3.929, 17.382], [-14.793, 1.224, 17.292], [-9.797, 4.022, 17.362], [-4.876, 1.19, 17.674], [-3.351, 4.198, 17.584], [-18.02, 1.386, 17.279], [-13.095, 4.28, 17.296], [-8.378, 1.428, 17.518], [-1.676, 1.306, 18.998], [-16.419, 4.099, 18.811], [-11.495, 1.367, 18.81], [-6.583, 4.065, 19.06], [-4.047, 2.715, 19.939], [-18.84, -0.091, 19.722], [-13.945, 2.756, 19.636], [-9.098, -0.095, 19.791], [-1.631, 4.094, 19.873], [-16.41, 1.328, 19.726], [-11.534, 4.123, 19.691], [-6.66, 1.297, 19.851], [-4.131, -0.078, 20.77], [-18.829, 2.668, 20.668], [-13.949, -0.015, 20.539], [-9.137, 2.69, 20.582], [-2.297, 2.635, 22.26], [-17.212, -0.247, 22.075], [-12.284, 2.673, 22.1], [-7.358, -0.271, 22.088], [-5.789, 2.712, 22.18], [-0.869, 0.048, 22.26], [-15.542, 2.876, 22.057], [-10.865, 0.074, 22.049]]}, "structure_relaxed_in_r2scan": {"lattice_angstrom": [[0.0, 5.545, 0.0], [-19.603, 0.0, 0.0], [-2.769, -0.578, 39.195]], "species": ["Zr", "Zr", "Zr", "Zr", "Ga", "Ga", "Ga", "Ga", "Ga", "Ga", "Ga", "Ga", "Zr", "Zr", "Zr", "Zr", "Si", "Ge", "Ge", "Zr", "Zr", "Zr", "Zr", "Zr", "Zr", "Ge", "Si", "Ge", "Ge", "Zr", "Zr", "Si", "Si", "Si", "Ge", "Si", "Ge", "Ge", "Ge", "Si", "Si", "Ge", "Si", "Ge", "Si", "Ge", "Ge", "Si", "Si", "Ge", "Si", "Si", "Si", "Si", "Si", "Ge", "Ge", "Ge", "Ge", "Ge", "Si", "Si", "Si", "Si", "Si", "Ge", "Ge", "Ge", "Ge", "Ge", "Si", "Si", "Si", "Si", "Si", "Ge", "Ge", "Ge", "Ge", "Ge", "Si", "Si", "Si", "Si", "Si", "Ge", "Ge", "Ge", "Ge", "Ge", "Si", "Si", "Si", "Si", "Si", "Ge", "Ge", "Ge", "Ge", "Ge", "Si", "Si", "Si", "Si", "Si", "Ge", "Ge", "Ge", "Ge", "Ge", "Si", "Si", "Si", "Si", "Si", "Ge", "Ge", "Ge", "Ge", "Ge", "Ge", "Ge", "Si", "Ge", "Si", "Ge", "Ge", "Si", "Si", "Si", "Si", "Si", "Zr", "Zr", "Ge", "Si", "Ge", "Ge", "Zr", "Si", "Ge", "Si", "Ge", "Ge", "Si", "Ge", "Si", "Ge", "Zr", "Zr", "Zr", "Zr", "Si", "Zr", "Zr", "Zr", "Ge", "Si", "Zr", "Zr", "Zr", "Zr", "Ga", "Ga", "Ga", "Ga", "Ga", "Ga", "Ga", "Ga", "Zr", "Zr", "Zr", "Zr", "Zr", "Zr", "Zr", "Zr", "Zr", "Zr", "Zr", "Zr", "Zr", "Zr", "Zr", "Zr", "Ga", "Ga", "Ga", "Ga", "Ga", "Ga", "Ga", "Ga", "Zr", "Zr", "Zr", "Zr", "Zr", "Zr", "Zr", "Zr", "Zr", "Zr", "Zr", "Zr"], "cartesian_positions_angstrom": [[-6.325, 3.174, -15.735], [-11.138, 0.54, -15.679], [-16.068, 3.316, -15.554], [-1.319, 0.646, -15.493], [-13.695, 1.901, -15.024], [-6.458, 0.28, -15.016], [-1.368, 3.478, -14.784], [-3.805, 1.978, -14.832], [-11.122, 3.365, -14.635], [-8.7, 4.659, -14.701], [-15.978, 0.496, -14.695], [-18.523, 4.749, -14.544], [-3.99, 4.837, -14.173], [-13.553, 4.654, -14.036], [-8.697, 1.902, -14.026], [-18.29, 1.958, -13.74], [-12.063, 1.409, -13.235], [-5.919, 1.775, -13.217], [-1.138, 2.058, -12.716], [-0.955, 4.886, -12.333], [-6.742, 4.181, -12.322], [-14.807, 1.817, -12.434], [-10.035, 5.391, -12.197], [-16.792, 4.587, -12.259], [-3.64, 1.833, -11.763], [-3.748, 4.506, -11.543], [-9.058, 2.826, -11.538], [-14.144, 4.434, -11.464], [-17.132, 1.858, -11.195], [-11.761, 3.039, -11.175], [0.09, 2.512, -10.236], [-11.772, 0.014, -9.978], [-7.758, 5.474, -10.046], [-19.58, 5.287, -9.848], [-6.056, 1.756, -9.964], [-15.6, 0.111, -9.942], [-13.674, 1.531, -9.793], [-9.663, 1.368, -9.685], [-2.048, 1.022, -9.502], [-4.235, 5.677, -9.55], [-17.658, 2.646, -8.043], [-11.729, 4.244, -7.899], [-1.931, 2.776, -7.816], [-7.82, 4.242, -7.916], [-5.944, 2.763, -7.802], [-15.778, 4.216, -7.908], [-19.511, 4.127, -7.735], [-13.737, 2.898, -7.852], [-9.77, 2.82, -7.795], [-3.974, 4.104, -7.766], [-11.764, 0.038, -5.889], [-7.862, 0.001, -5.892], [-3.929, 0.005, -5.86], [0.02, 0.047, -5.848], [-15.701, 0.008, -5.9], [-13.742, 1.427, -5.914], [-9.8, 1.408, -5.863], [-5.906, 1.372, -5.865], [-1.967, 1.385, -5.862], [-17.622, 1.432, -5.938], [-9.802, 2.772, -3.921], [-5.881, 2.772, -3.921], [-1.96, 2.772, -3.921], [-17.643, 2.772, -3.921], [-13.722, 2.772, -3.921], [-11.762, 4.158, -3.921], [-7.841, 4.158, -3.921], [-3.921, 4.158, -3.921], [0.0, 4.158, -3.921], [-15.682, 4.158, -3.921], [-7.841, 0.0, -1.96], [-3.921, 0.0, -1.96], [0.0, 0.0, -1.96], [-15.682, 0.0, -1.96], [-11.762, 0.0, -1.96], [-9.802, 1.386, -1.96], [-5.881, 1.386, -1.96], [-1.96, 1.386, -1.96], [-17.643, 1.386, -1.96], [-13.722, 1.386, -1.96], [-5.881, 2.772, 0.0], [-1.96, 2.772, 0.0], [-17.643, 2.772, 0.0], [-13.722, 2.772, 0.0], [-9.802, 2.772, 0.0], [-7.841, 4.158, 0.0], [-3.921, 4.158, 0.0], [0.0, 4.158, 0.0], [-15.682, 4.158, 0.0], [-11.762, 4.158, 0.0], [-3.921, 0.0, 1.96], [0.0, 0.0, 1.96], [-15.682, 0.0, 1.96], [-11.762, 0.0, 1.96], [-7.841, 0.0, 1.96], [-5.881, 1.386, 1.96], [-1.96, 1.386, 1.96], [-17.643, 1.386, 1.96], [-13.722, 1.386, 1.96], [-9.802, 1.386, 1.96], [-1.96, 2.772, 3.921], [-17.643, 2.772, 3.921], [-13.722, 2.772, 3.921], [-9.802, 2.772, 3.921], [-5.881, 2.772, 3.921], [-3.921, 4.158, 3.921], [0.0, 4.158, 3.921], [-15.682, 4.158, 3.921], [-11.762, 4.158, 3.921], [-7.841, 4.158, 3.921], [0.034, -0.041, 5.879], [-15.691, 0.006, 5.876], [-11.769, -0.062, 5.948], [-7.851, 0.073, 5.775], [-3.921, 0.006, 5.972], [-1.902, 1.314, 5.815], [-17.651, 1.356, 5.836], [-13.73, 1.362, 5.913], [-9.854, 1.334, 5.818], [-5.919, 1.453, 5.859], [-7.304, 2.834, 7.644], [-4.067, 3.615, 7.6], [-17.64, 2.737, 7.754], [-11.631, 3.937, 7.891], [-13.756, 2.789, 7.853], [-15.75, 4.17, 7.817], [-19.543, 4.205, 7.895], [-1.866, 2.597, 7.84], [-9.795, 2.306, 7.994], [-7.638, -0.267, 8.067], [-3.729, 0.315, 8.536], [-5.752, 1.355, 8.872], [-5.745, 4.17, 9.765], [-2.069, 4.228, 9.881], [-17.554, 1.772, 9.926], [-16.522, 5.037, 9.94], [-11.191, 1.049, 10.02], [-13.634, 1.839, 10.069], [-8.267, 1.344, 10.073], [-19.0, -0.19, 10.135], [-2.113, 1.488, 10.219], [-11.79, 4.044, 10.371], [-8.17, 4.115, 11.141], [-5.859, 1.941, 11.393], [-10.034, 2.732, 11.626], [-4.044, -0.106, 11.804], [-13.129, -0.23, 11.83], [-0.714, 2.884, 11.959], [-15.525, 1.005, 11.944], [-17.638, 3.678, 11.987], [-3.405, 2.718, 12.52], [-10.378, -0.0, 12.542], [-18.041, 0.706, 12.812], [-12.46, 2.558, 12.665], [-1.154, 0.038, 12.63], [-6.853, -0.004, 12.982], [-15.081, 3.63, 12.949], [-5.998, 3.048, 13.745], [-8.836, 2.754, 14.062], [-13.678, -0.031, 14.389], [-4.218, -0.194, 14.589], [-19.116, 2.603, 14.4], [-8.905, -0.009, 15.039], [-18.936, -0.146, 15.036], [-11.308, 4.083, 14.911], [-16.391, 1.382, 14.886], [-1.847, 4.035, 15.017], [-13.859, 2.724, 15.106], [-4.117, 2.612, 15.353], [-6.581, 1.316, 15.406], [-16.383, 4.133, 15.802], [-11.331, 1.365, 15.819], [-1.742, 1.23, 15.992], [-6.595, 4.121, 16.211], [-19.653, 3.948, 17.402], [-14.809, 1.241, 17.325], [-9.847, 4.013, 17.369], [-4.877, 1.195, 17.632], [-3.288, 4.225, 17.538], [-18.014, 1.438, 17.324], [-13.117, 4.279, 17.343], [-8.331, 1.453, 17.511], [-1.68, 1.334, 18.952], [-16.418, 4.101, 18.8], [-11.487, 1.331, 18.796], [-6.586, 4.101, 19.036], [-4.071, 2.751, 19.864], [-18.848, -0.063, 19.709], [-13.936, 2.737, 19.65], [-9.097, -0.088, 19.757], [-1.644, 4.116, 19.845], [-16.411, 1.332, 19.711], [-11.524, 4.083, 19.698], [-6.623, 1.332, 19.822], [-4.12, -0.032, 20.712], [-18.83, 2.694, 20.637], [-13.948, -0.037, 20.543], [-9.105, 2.684, 20.592], [-2.394, 2.637, 22.196], [-17.17, -0.247, 22.002], [-12.341, 2.606, 22.065], [-7.405, -0.195, 22.062], [-5.775, 2.822, 22.097], [-0.847, 0.075, 22.178], [-15.54, 2.841, 22.029], [-10.832, 0.042, 22.014]]}}], "notes_on_the_results": {"notes": ["in all of its cells the two crystals have mixed, so the interface isn't abrupt: the barrier there is that of the mixed layer found, and not of the contact's own crystal and face, and the interface energy includes the heat of that reaction, as far as this thin cell and short search let it go", "the search could add or remove atoms at the chemical potentials given, as if from a reservoir, and the interface energy includes what that gained; had the two crystals been their only source, with pure elements left over, the same cells would give 0.11 J/m², or less if those elements reacted in turn"]}, "run_times": ["structure search with the learned potential PET-MAD, 6 runs (159 to 210 atoms): 803 to 1,090 s each on 16 vCPUs (AMD EPYC).", "r²SCAN relaxation in our DFT code, 2 runs (159 to 194 atoms): 353 to 518 s each on 16 vCPUs (AMD EPYC).", "r²SCAN single point in our DFT code (159 atoms): 1,365 s on 16 vCPUs (AMD EPYC).", "r²SCAN relaxation in our DFT code, 2 runs (206 to 209 atoms): 302 to 370 s each on 60 vCPUs (Intel Xeon).", "r²SCAN single point in our DFT code, 3 runs (194 to 209 atoms): 167 to 230 s each on 60 vCPUs (Intel Xeon)."]}